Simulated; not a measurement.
{"formula": "TaN", "space_group": "Fm-3m", "property": "Raman spectrum", "method": {"name": "harmonic modes at Γ, from force constants by perturbation theory in r²SCAN", "program": "The DFT code, with our own scripts for the modes and their symmetries", "known_error": "In our tests on 8 metals, half of 23 measured Raman lines were met within 2.1%, but three were 13 to 15% off."}, "notes": ["The k-points can move a metal's low modes far: in our tests a denser mesh raised one by half in one metal, and made a large imaginary one real in another.", "The values leave out spin–orbit coupling."], "caution": "Some of these results are doubtful; see the notes after them.", "values": {"lines_allowed_by_symmetry": 0, "strongest_line_cm-1": null, "strongest_line_percent_of_area": null, "strongest_line_efficiency_1e-9_per_cm_per_sr": 0, "total_efficiency_1e-9_per_cm_per_sr": 0, "lines": [], "optical_modes_by_where_symmetry_allows_them": {"infrared": "T1u"}}, "structure": {"cell": {"a": 4.396}, "sites": [["Ta", "4a", 0, 0, 0], ["N", "4b", 0.5, 0.5, 0.5]], "relaxed_in": "r²SCAN", "starting_structure": "a calculated one from the Materials Project"}, "ground_state": {"method": "r²SCAN", "program": "dft", "energy_above_hull_meV_per_atom": 397, "magnetic_order": "none"}, "notes_on_the_results": {"notes": ["There is no first-order Raman line. Weaker scattering by pairs of phonons isn't calculated.", "Its harmonic spectrum, by frozen waves, has a mode of 313i cm⁻¹ at X, so the crystal may distort at 0 K, and all of this is for the undistorted structure.", "The remaining notes are on the crystal's structure and ground state.", "The crystal lies 397 meV per atom above another structure of this formula, a measured one (COD 2106407) in space group P-62m."]}, "run_times": {"this_property": ["r²SCAN DFPT Γ-point phonons with their ground state (2 atoms, 21×21×21 k-mesh): 19 s on 16 vCPUs (AMD EPYC)."]}}